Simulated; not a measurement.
{"formula": "Mg3Ga2Cl8", "space_group": "C2/m", "property": "relaxed structure and formation energy", "method": {"name": "r²SCAN+rVV10", "program": "dft", "known_error": "On layered crystals in our tests, it missed measured formation enthalpies by 0.08 eV per atom and volumes by 1.9% on average. Its competing phases and elements may have used any of our builds. Put on one zero, their energies agreed within 0.13 meV per atom in nine of ten, but about one magnetic run in fifty ended in another state."}, "notes": ["A learned potential took the relaxation's first steps, and DFT finished it. No distortion of lower symmetry was looked for, except any that an order of spins or orbitals brings, so the crystal may be unstable against one.", "The hull is built from a list of measured and predicted phases of these elements, in the same method. Most of those were relaxed by a learned potential and then loosely by DFT, which in a few left the potential's cell as it was.", "A label such as Mg1 counts that element's sites, in the structure's order.", "The formation energy is relative to hcp Mg, α-Ga and Cl₂ molecules.", "Our list of phases has no other structure of this formula, so none was compared.", "The gap of a halide in r²SCAN+rVV10 is typically 25 to 35% too narrow, by our tests."], "structure": {"cell": {"a": 14.783, "b": 7.336, "c": 6.368, "beta": 107.62}, "sites": [["Mg", "2a", 0, 0, 0], ["Mg", "4h", 0, 0.2564, 0.5], ["Ga", "4i", 0.2847, 0, 0.8478], ["Cl", "4i", 0.0968, 0, 0.3988], ["Cl", "4i", 0.3948, 0, 0.5607], ["Cl", "8j", 0.0975, 0.2376, 0.8946]], "relaxed_in": "r²SCAN+rVV10", "before_relaxation": {"source": "a calculated one from the Alexandria database", "space_group": "C2/m", "cell": {"a": 15.04, "b": 7.514, "c": 6.485, "beta": 107.77}, "sites": [["Mg", "2a", 0, 0, 0], ["Mg", "4h", 0, 0.2556, 0.5], ["Ga", "4i", 0.2889, 0, 0.8497], ["Cl", "4i", 0.0951, 0, 0.3983], ["Cl", "4i", 0.3976, 0, 0.5606], ["Cl", "8j", 0.0976, 0.2323, 0.8916]]}}, "values": {"formation_energy_eV_per_atom": -1.75, "energy_above_hull_meV_per_atom": 84, "cohesive_energy_eV_per_atom": 3.44, "band_gap_eV": 4.25, "gap_is_direct": false, "least_direct_gap_eV": 4.33, "density_g_per_cm3": 2.5, "volume_Å3_per_atom": 25.31, "magnetic_order": "none", "dimensions_of_bonding": 2, "is_polar": false, "nearest_neighbours_Å": {"Mg–Cl": 2.47, "Ga–Cl": 2.77}, "neighbours": {"Mg1": "6 Cl (4 at 2.48 and 2 at 2.51 Å) [MgCl₆ octahedron, angles 86 to 94°]", "Mg2": "6 Cl (2 at 2.47, 2 at 2.49 and 2 at 2.56 Å) [MgCl₆ octahedron, angles 84 to 95°]", "Ga": "3 Cl (2 at 2.77 and 1 at 2.79 Å) [GaCl₃ trigonal pyramid; 3 more Cl at 3.33 to 3.36 Å]", "Cl1": "3 Mg (1 at 2.51 and 2 at 2.56 Å)", "Cl2": "2 Mg at 2.47 Å (92° apart) and 1 Ga at 2.79 Å", "Cl3": "2 Mg at 2.48 and 2.49 Å (96° apart) and 1 Ga at 2.77 Å"}, "shortest_distances_of_other_pairs_Å": {"Mg–Mg": 3.57}, "lowest_mixture_of_other_formulas": [{"formula": "MgCl2", "space_group": "R-3m", "share_of_atoms": 0.692, "formation_energy_eV_per_atom": -2.229, "structure_is_from": "the Materials Project"}, {"formula": "GaCl2", "space_group": "C2/m", "share_of_atoms": 0.231, "formation_energy_eV_per_atom": -1.258, "structure_is_by_analogy": true}, {"formula": "Ga", "share_of_atoms": 0.077}], "energy_above_that_mixture_meV_per_atom": 84}, "notes_on_the_results": {"notes": ["Through its 6 Cl, each Mg shares edges with 4 Mg, and corners with 4 Ga. Through its 3 Cl, Ga shares corners with 6 Mg.", "The strongest bonds, judged by their lengths, form layers, and the shortest contact between those is Ga–Cl at 3.33 Å.", "The GaCl₂ in the mixture lies 30 meV per atom below a measured form, which is in space group Pnna (COD 2107309).", "No moments survive from a start with parallel spins.", "The band gap is indirect, from a point near k = (1, 0.19, 0) to a point near k = (0.6, 0.16, −0.34). The least direct gap lies at the zone-boundary point k = (1, 0, 0). Here k is in the reciprocal axes of the conventional cell."]}, "run_times": {"relaxation_and_ground_state": ["The learned potential PET-MAD, first guess at the structure, which DFT may not use (13 atoms): 15 s on 4 vCPUs (Intel Xeon).", "r²SCAN+rVV10 single point (13 atoms, 30 k-points, spin-polarised): 22 s on 4 vCPUs (Intel Xeon).", "r²SCAN+rVV10 relaxation, 2 runs (13 atoms): 5 s (120 k-points, 2 steps) and 6 s (30 k-points, 8 steps) on 16 vCPUs (AMD EPYC).", "r²SCAN+rVV10 single point with band energies, 2 runs (13 atoms, 30 k-points): 3 s (bands at 33 k-points) and 6 s (bands at 92 k-points) on 16 vCPUs (AMD EPYC).", "Together these used 7.8 vCPU-minutes."]}}